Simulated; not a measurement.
{"formula": "Bi6HfO8(PO4)2", "space_group": "C2", "property": "Seebeck coefficient against doping and temperature", "of": {"carriers": "holes"}, "method": {"name": "Boltzmann equation at a constant relaxation time, on r²SCAN's bands with spin–orbit coupling", "program": "The DFT code and BoltzTraP2 26.3.1", "known_error": "In our only tests with gaps over 1 eV in r²SCAN, on three oxides and TiCoSb, whose gaps reach 2.2 eV, it fell short of all 14 measured coefficients, typically by a third."}, "notes": ["BoltzTraP2 interpolated the bands from 237 k-points that symmetry leaves distinct, and misses further points near the edges by about 1 meV.", "Each mass is that of one parabolic band with as many holes and the same conductivity or Seebeck coefficient.", "The values without an axis are for grains of all orientations side by side. In so low a symmetry the axes are the conductivity's principal ones, which are found anew at each doping and temperature.", "While one sign of carrier conducts, the coefficient depends on how the relaxation time changes with energy, and not on its length. The second set of values has scattering in proportion to the density of states, which in doped crystals missed measurements by more, nearly always falling short, and sometimes had the wrong sign.", "Doping only moves the Fermi level in the static crystal's bands, which is crude at 10²¹ per cm³. Phonon drag and polarons are left out, and whether the crystal can be so doped or so heated isn't calculated.", "The remaining notes are on the crystal's structure and ground state.", "With spin–orbit coupling a gap in r²SCAN is usually too narrow, so it needn't be nearer the real one than the gap without."], "caution": "Some of these results are doubtful; see the notes after them.", "structure": {"cell": {"a": 15.581, "b": 5.458, "c": 11.429, "beta": 132.78}, "sites": [["Bi", "4c", 0.0089, 0, 0.3503], ["Bi", "4c", 0.1654, 0.4974, 0.6786], ["Bi", "4c", 0.1799, 0.5556, 0.0174], ["Hf", "2a", 0, 0.9827, 0], ["P", "4c", 0.1326, 0.4794, 0.2774], ["O", "2b", 0, 0.2493, 0.5], ["O", "2b", 0, 0.7638, 0.5], ["O", "4c", 0.0507, 0.6972, 0.166], ["O", "4c", 0.0683, 0.2427, 0.172], ["O", "4c", 0.1383, 0.4644, 0.4144], ["O", "4c", 0.1465, 0.7367, 0.8189], ["O", "4c", 0.1474, 0.2304, 0.8142], ["O", "4c", 0.1529, 0.9294, 0.058], ["O", "4c", 0.2486, 0.5017, 0.318]], "relaxed_in": "r²SCAN", "starting_structure": "a guess, made by putting other elements into another crystal's structure, and relaxing or resizing it with learned potentials"}, "values": {"net_doping_per_cm3": [1e+18, 1e+19, 1e+20, 1e+21], "seebeck_coefficient_microvolt_per_K": {"300 K": [722, 524, 326, 129], "600 K": [777, 579, 380, 182], "900 K": [810, 612, 414, 216]}, "seebeck_coefficient_with_scattering_by_density_of_states_microvolt_per_K": {"300 K": [672, 475, 282, 116], "600 K": [758, 560, 362, 170], "900 K": [797, 598, 400, 204]}, "seebeck_coefficient_by_axis_microvolt_per_K": {"best conducting": {"300 K": [723, 524, 327, 131], "600 K": [768, 569, 370, 169], "900 K": [791, 593, 394, 193]}, "second": {"300 K": [743, 545, 346, 144], "600 K": [815, 616, 418, 225], "900 K": [853, 654, 456, 259]}, "third": {"300 K": [692, 494, 297, 98], "600 K": [746, 548, 349, 150], "900 K": [790, 592, 394, 199]}}, "conductivity_over_relaxation_time_1e18_per_ohm_m_s": {"300 K": [0.0066, 0.066, 0.65, 5.6], "600 K": [0.0047, 0.047, 0.46, 4.2], "900 K": [0.0037, 0.037, 0.37, 3.4]}, "conductivity_over_relaxation_time_by_axis_1e18_per_ohm_m_s": {"best conducting": {"300 K": [0.012, 0.12, 1.2, 11], "600 K": [0.0086, 0.086, 0.85, 7.6], "900 K": [0.0064, 0.064, 0.63, 5.7]}, "second": {"300 K": [0.0041, 0.041, 0.41, 3.9], "600 K": [0.0036, 0.036, 0.36, 3.5], "900 K": [0.0035, 0.035, 0.35, 3.5]}, "third": {"300 K": [0.0033, 0.032, 0.31, 2.3], "600 K": [0.0018, 0.018, 0.18, 1.5], "900 K": [0.0013, 0.013, 0.13, 1.1]}}, "fermi_level_below_the_valence_band_top_eV": {"300 K": [-0.16, -0.1, -0.04, 0.04], "600 K": [-0.37, -0.25, -0.13, 0.0], "900 K": [-0.6, -0.42, -0.24, -0.05]}, "conductivity_mass_in_electron_masses": {"300 K": [4.3, 4.3, 4.4, 5.0], "600 K": [6.0, 6.0, 6.1, 6.7], "900 K": [7.6, 7.6, 7.6, 8.2]}, "seebeck_mass_in_electron_masses": {"300 K": [5.9, 5.9, 5.8, 5.0], "600 K": [4.5, 4.5, 4.5, 4.1], "900 K": [3.9, 3.9, 3.9, 3.7]}, "highest_power_factor_over_relaxation_time_1e10_W_per_m_K2_s": {"300 K": 11, "600 K": 14, "900 K": 16}, "doping_at_that_power_factor_per_cm3": {"300 K": 5e+20, "600 K": 9e+20, "900 K": 1e+21}, "seebeck_coefficient_at_that_power_factor_microvolt_per_K": {"300 K": 189, "600 K": 189, "900 K": 216}, "gap_of_these_bands_eV": 3.05}, "ground_state": {"method": "r²SCAN", "program": "dft", "energy_above_hull_meV_per_atom": 0, "magnetic_order": "none"}, "notes_on_the_results": {"notes": ["The bands have a gap of 3.05 eV, against a gap of 3.40 eV without spin–orbit coupling.", "Within 0.3 eV of their top, the valence bands have maxima at Γ (one valley), at a point near k = (0.99, 0.4, −0.49) (2 valleys, 0.01 eV lower), at the zone-boundary point k = (0.5, 0.5, −0.5) (one valley, in one spin–orbit branch, 0.14 eV lower), at the zone-boundary point k = (0.5, 0.5, −0.5) (2 valleys, 0.17 eV lower) and further off at other points. Here k is in the reciprocal axes of the conventional cell. Valleys with a barrier of under 15 meV between them count as one. Where the coupling parts the spins, a valley that is named for a point may lie beside it.", "The highest power factor is sought among the dopings of 10¹⁷ to 10²¹ per cm³ that give the coefficient the carriers' own sign, and leave the Fermi level within 0.5 eV of the gap. At 900 K it is still rising at one of those limits.", "The remaining notes are on the crystal's structure and ground state.", "Without spin–orbit coupling, a wide gap in r²SCAN of an oxide of Bi is typically within about 10% of the measured edge of absorption."]}, "run_times": {"this_property": ["r²SCAN+SOC single point with band energies, 3 runs (25 atoms, 24 k-points): from 73 s (bands at 88 k-points) to 5.5 min (bands at 142 k-points) on 16 vCPUs, summing to 8.5 min.", "BoltzTraP2, band interpolation and Boltzmann transport (25 atoms, 38 bands, 237 irreducible k-points): 9 s on 4 vCPUs (AMD EPYC).", "BoltzTraP2, band interpolation and search for valleys (25 atoms, 38 bands, 237 irreducible k-points): 3 s on 4 vCPUs (AMD EPYC).", "Together these used 2.3 vCPU-hours."]}}